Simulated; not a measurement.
{"formula": "Sr(BF4)2", "space_group": "C2/m", "property": "effective masses", "method": {"name": "r²SCAN without spin–orbit coupling or phonons, as the bare bands' conductivity masses, averaged over each edge's carriers at 300 K", "program": "The DFT code and BoltzTraP2 26.3.1", "known_error": "We have no test on bands as narrow as its holes', whose masses depend strongly on the functional, and whose real carriers often hop as small polarons, while in our tests the electrons' masses of 12 semiconductors were 8% off HSE06's."}, "notes": ["A carrier's mass is the harmonic mean over directions.", "The distance to the next band is the least at one k-point, among the states within 0.1 eV of the edge.", "Coordinates of k are in the reciprocal axes of the conventional cell.", "The remaining notes are on the crystal's structure and ground state.", "The gap of a halide in r²SCAN is typically 25 to 35% too narrow, by our tests."], "values": {"electron_mass_mₑ": 0.76, "electron_masses_by_direction_mₑ": {"at 8° from c": 0.64, "along b": 0.83, "at 8° from the normal to the bc plane": 0.86}, "electron_density_of_states_mass_mₑ": 0.75, "effective_density_of_conduction_states_at_300_K_per_cm3": 1.6e+19, "conduction_bottom_at": "Γ", "distance_to_the_next_conduction_band_eV": 0.99, "hole_mass_mₑ": 9.8, "hole_masses_by_direction_mₑ": {"along b": 4.3, "at 6° from [10−1]": 26, "at 24° from the normal to the ab plane": 30}, "hole_density_of_states_mass_mₑ": 16, "effective_density_of_valence_states_at_300_K_per_cm3": 1.6e+21, "valence_top_at": "zone-boundary point k = (1, 0, −0.5)", "distance_to_the_next_valence_band_eV": 0.0}, "structure": {"cell": {"a": 11.887, "b": 4.893, "c": 4.644, "beta": 111.22}, "sites": [["Sr", "2a", 0, 0, 0], ["B", "4i", 0.3468, 0, 0.3965], ["F", "4i", 0.2219, 0, 0.3138], ["F", "4i", 0.4026, 0, 0.7223], ["F", "8j", 0.1165, 0.2657, 0.7176]], "relaxed_in": "r²SCAN", "starting_structure": "a calculated one from the Alexandria database"}, "ground_state": {"method": "r²SCAN", "program": "dft", "energy_above_hull_meV_per_atom": 11, "magnetic_order": "none"}, "notes_on_the_results": {"notes": ["The remaining notes are on the crystal's structure and ground state.", "The crystal lies 11 meV per atom above another structure of this formula, in space group Pbca."]}, "run_times": {"this_property": ["r²SCAN single point with band energies, 2 runs (11 atoms, 75 k-points): 6 s (bands at 1 k-point) and 12 s (bands at 121 k-points) on 4 vCPUs (AMD EPYC).", "r²SCAN single point with band energies, 4 runs (11 atoms, 75 k-points): from 5 s (bands at 183 k-points) to 7 s (bands at 320 k-points) on 16 vCPUs (AMD EPYC), summing to 25 s.", "BoltzTraP2, band interpolation and Boltzmann transport (11 atoms, 7 bands, 558 irreducible k-points): 12 s on 4 vCPUs (AMD EPYC).", "Together these used 8.7 vCPU-minutes."]}}